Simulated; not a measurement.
{"formula": "Ag2BeCl4", "space_group": "I-42m", "property": "relaxed structure and formation energy", "method": {"name": "r²SCAN+rVV10", "program": "dft"}, "notes": ["The hull is built from a list of measured and predicted phases of these elements, in the same method. Most of those were relaxed by a learned potential and then loosely by DFT, which in a few left the potential's cell as it was.", "In our tests the cohesive energies of 22 transition metals missed by 0.4 eV per atom on average, and a compound carries its elements' errors in proportion.", "The formation energy is relative to fcc Ag, hcp Be and Cl₂ molecules.", "Our list of phases has no other structure of this formula, so none was compared.", "r²SCAN+rVV10 puts Cu's and Ag's filled d levels too high, so such a compound's gap is typically 1 to 2 eV too narrow, and can close."], "caution": "Some of these results are doubtful; see the notes after them.", "structure": {"cell": {"a": 6.652, "c": 6.597}, "sites": [["Ag", "4c", 0, 0.5, 0], ["Be", "2a", 0, 0, 0], ["Cl", "8i", 0.1784, 0.1784, 0.1735]], "relaxed_in": "r²SCAN+rVV10", "before_relaxation": {"source": "a calculated one from the Alexandria database", "space_group": "I-42m", "cell": {"a": 6.534, "c": 8.866}, "sites": [["Ag", "4c", 0, 0.5, 0], ["Be", "2a", 0, 0, 0], ["Cl", "8i", 0.1835, 0.1835, 0.1296]]}}, "values": {"formation_energy_eV_per_atom": -1.079, "energy_above_hull_meV_per_atom": 37, "cohesive_energy_eV_per_atom": 3.29, "band_gap_eV": 2.73, "gap_is_direct": false, "least_direct_gap_eV": 3.36, "density_g_per_cm3": 4.17, "volume_Å3_per_atom": 20.85, "magnetic_order": "none", "dimensions_of_bonding": 3, "is_polar": false, "nearest_neighbours_Å": {"Be–Cl": 2.03, "Ag–Cl": 2.7}, "neighbours": {"Ag": "8 Cl (4 at 2.70 and 4 at 3.26 Å) and 2 Ag at 3.30 Å [AgCl₈ triangular dodecahedron]", "Be": "4 Cl at 2.03 Å [BeCl₄ tetrahedron]", "Cl": "1 Be at 2.03 Å and 4 Ag (2 at 2.70 and 2 at 3.26 Å)"}, "shortest_distances_of_other_pairs_Å": {"Ag–Be": 3.33}, "lowest_mixture_of_other_formulas": [{"formula": "AgCl", "space_group": "Fm-3m", "share_of_atoms": 0.571, "formation_energy_eV_per_atom": -0.673, "structure_is_from": "the Materials Project"}, {"formula": "BeCl2", "space_group": "I4_1/acd", "share_of_atoms": 0.429, "formation_energy_eV_per_atom": -1.707, "structure_is_from": "the Materials Project"}], "energy_above_that_mixture_meV_per_atom": 37}, "notes_on_the_results": {"notes": ["DFT reaches this structure both by itself and after a learned potential has taken the relaxation's first steps. No distortion of lower symmetry was looked for, except any that an order of spins or orbitals brings, so the crystal may be unstable against one.", "The crystal's relaxation moved far from the starting structure.", "Through its 8 Cl, Ag shares faces with 2 Ag, edges with 4 Ag and 2 Be, and corners with 8 Ag and 4 Be. Through its 4 Cl, Be shares edges with 4 Ag, and corners with 8 Ag.", "The crystal's strongest bonds, judged by their lengths, formed layers before its relaxation, and now form a three-dimensional network. A bond that joins them, Ag–Ag, has shortened from 4.43 to 3.30 Å.", "No moments survive from a start with parallel spins.", "The band gap is indirect, from the zone-boundary point k = (0.5, 0.5, 0) to Γ. The least direct gap lies at Γ. Here k is in the reciprocal axes of the conventional cell."], "on_the_method": {"known_error": "On compounds with a large volume per atom in our tests, it missed measured formation enthalpies by 0.06 eV per atom and volumes by 1.7% on average. Its competing phases and elements may have used any of our builds. Put on one zero, their energies agreed within 0.13 meV per atom in nine of ten, but about one magnetic run in fifty ended in another state."}}, "run_times": {"relaxation_and_ground_state": ["The learned potential PET-MAD, first guess at the structure, which DFT may not use (7 atoms): 10 s on 4 vCPUs (AMD EPYC).", "r²SCAN+rVV10 single point, 3 runs (7 atoms): from 12 s (256 k-points) to 19 s (75 k-points, spin-polarised) on 4 vCPUs (Intel Xeon), summing to 49 s.", "r²SCAN+rVV10 relaxation, 3 runs (7 atoms): from 4 s (45 k-points, 2 steps) to 18 s (3×3×3 k-mesh, 8 steps) on 4 vCPUs, summing to 39 s.", "r²SCAN+rVV10 single point with band energies, 3 runs (7 atoms, 4×4×4 k-mesh): from 4 s (bands at 10 k-points) to 14 s (bands at 60 k-points) on 4 vCPUs, summing to 28 s.", "Together these used 8.4 vCPU-minutes."]}}